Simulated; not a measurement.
{"fragment": "cyclo[CH2CH2CH2CH2CH2CH2]", "formula": "C6H12", "face": "Pt(111)", "about": "Part of a network of reactions for the thermal atomic layer deposition of Pt on itself. The slab was cut from the crystal at rev-vdW-DF2's lattice (a = 3.954 Å), and is 6.8 Å thick, with its lowest 50% of atoms held. In rev-vdW-DF2's tests of this slab with Cl, CO and an adatom, a finer k-mesh than the energies' moved an energy of adsorption by up to 0.02 eV (1.5%), a wider cell (where the site was the same) by 0.03 eV (1.7%), and more held layers by 0.04 eV (2.7%), where the percentages are of those energies' mean size.", "method": "Plane-wave PAW DFT. rev-vdW-DF2 made the structures and vibrations, from starts that learned potentials proposed, and r²SCAN+rVV10, optB88-vdW and RPBE are single points on those structures. optB88-vdW is close kin to rev-vdW-DF2, so their agreement shows little, and RPBE has no dispersion, so it binds large fragments too weakly. A star marks what is adsorbed. Each fragment is alone in its cell on a clean face, where a film that grows is crowded and rough. Energies are electronic, with no zero-point energy unless they say so. The slab is Pt76, with its lowest 38 atoms held, in a cell of 1.29 nm² by 27.5 Å, with a dipole correction. Its k-mesh is 2×2 shifted for structures and 3×3 shifted for energies, which are extrapolated from a Gaussian smearing of 0.2 eV. Each energy had a search for lower electronic states. rev-vdW-DF2's also tested for a magnet, and the other methods have spin only where it found one. Free molecules and solids were relaxed in rev-vdW-DF2 too, in cells and meshes of their own, and each method has one cutoff for them and the slab. Atoms count as bonded within 1.22 times the sum of their covalent radii plus 0.1 Å, and hollows of different stacking aren't told apart. Wavenumbers are with the slab held still, so by the reduced mass the stretch of a bond to one of its atoms is too low, by up to about half where that atom is much the lighter.", "search": "The learned potential PET-MAD relaxed 112 starts, which were made by docking it at random sites. It then tried 96 changes to the lowest. Another learned potential relaxed 144 more starts. DFT relaxed 4 of the proposed structures.", "known_errors": ["Against 9 binding energies of H, O and small molecules on Ru, Rh and Ir, derived from measurements, the mean absolute error was 0.33 eV (29% of the mean size) in rev-vdW-DF2, 0.49 (43%) in r²SCAN+rVV10, 0.33 (29%) in optB88-vdW and 0.29 (25%) in RPBE. In rev-vdW-DF2, all of them were too strong. RPBE's error is mostly that of NH₃ and two alkanes, which it binds too weakly or not at all. In rev-vdW-DF2, 7 differences between them of over 0.2 eV (0.61 on average) were 25% off, and 100% had the right sign. So rev-vdW-DF2 missed our pass mark (0.2 eV and 25%, with differences under 50% off and 85% right in sign). Trends between faces are barely tested. No measured case had a halogen, a precursor or a large ligand, or was on Mo or a compound.", "A random 75 early fragments were searched again, about three times as hard and from another seed. In rev-vdW-DF2 that found a state over 0.1 eV lower (3% of a mean formation energy) in 6 of them, by at most 0.8 eV. The larger ones among them had had about 50 to 65 starts on PET-MAD, where later ones have 112."], "adsorption_energy_eV": {"reaction": "cyclo[CH2CH2CH2CH2CH2CH2](g) → cyclo[CH2CH2CH2CH2CH2CH2]*", "rev-vdW-DF2": -0.76, "r²SCAN+rVV10": -0.94, "optB88-vdW": -0.86, "RPBE": 0.33, "range": "1.27 eV, 176% of their mean size (0.18 eV without RPBE)", "signs": "differ, but only by RPBE's"}, "formation_energy_eV": {"reaction": "6 CH4(g) → cyclo[CH2CH2CH2CH2CH2CH2]* + 6 H2(g)", "rev-vdW-DF2": 3.05, "r²SCAN+rVV10": 3.4, "optB88-vdW": 2.97, "RPBE": 5.05, "range": "2.08 eV, 57% of their mean size (0.43 eV without RPBE)", "signs": "agree"}, "desorption": {"about": "Whole, by detailed balance with an ideal gas, assuming that every collision sticks with no barrier, on 15 sites a nm². It may react sooner. The adsorbate's atoms vibrate harmonically on a rigid slab, with imaginary modes and those under 50 cm⁻¹ raised to that, which understates the entropy of what is loosely bound.", "°C": [200, 300, 400], "rev-vdW-DF2_zero_point_change_on_adsorbing_eV": -0.09, "free_energy_of_adsorption_at_10_Pa_eV": {"rev-vdW-DF2": [0.32, 0.55, 0.78], "r²SCAN+rVV10": [0.14, 0.37, 0.6], "optB88-vdW": [0.22, 0.45, 0.68]}, "log10_rate_constant_per_s": {"rev-vdW-DF2": [7.3, 8.7, 9.7], "r²SCAN+rVV10": [5.4, 7.2, 8.3], "optB88-vdW": [6.3, 7.9, 9.0], "range": [1.9, 1.5, 1.4]}, "unbound_at_this_structure_or_too_weakly_bound_for_a_rate_in": ["RPBE"]}, "in_rev-vdW-DF2": {"bonded": "no bond to the slab", "bonds_to_the_slab_Å": "none, and the nearest contact is 2.13 Å", "own_bonds_Å": {"C1–C4": 1.53, "C4–C7": 1.53, "C7–C10": 1.53, "C10–C13": 1.53, "C1–C16": 1.53, "C13–C16": 1.53}, "bader_charge_e": 0.14, "bader_charges_e": {"C1": 0.04, "C4": 0.03, "C7": 0.04, "C10": 0.03, "C13": 0.04, "C16": 0.03}, "work_function_eV": {"clean": 5.95, "with_it": 5.23}, "largest_move_of_a_slab_atom_Å": 0.02, "wavenumbers_cm-1": "37 42 60 95 103 105 252 252 377 429 429 512 752 752 791 853 854 864 865 1001 1009 1020 1020 1086 1096 1113 1178 1179 1236 1237 1262 1295 1295 1304 1336 1337 1351 1351 1361 1412 1412 1428 2500 2505 2540 2897 2898 2904 2949 2949 2950 2968 2968 2971", "structure_Å": "C1 0.00 0.00 3.70; H2 0.06 -0.08 4.80; H3 0.61 -0.82 3.29; C4 0.58 1.35 3.27; H5 0.65 1.36 2.14; H6 1.61 1.47 3.62; C7 -0.29 2.53 3.70; H8 0.11 3.47 3.30; H9 -0.26 2.61 4.81; C10 -1.75 2.35 3.27; H11 -1.79 2.41 2.14; H12 -2.37 3.19 3.62; C13 -2.34 1.01 3.70; H14 -2.44 1.00 4.80; H15 -3.35 0.89 3.29; C16 -1.46 -0.16 3.27; H17 -1.87 -1.12 3.61; H18 -1.48 -0.22 2.14"}, "run_times": ["a search for a fragment's poses with the learned potential PET-MAD (94 atoms): 918 s on 16 vCPUs (Intel Xeon).", "relaxations with a learned potential, and not DFT (94 atoms): 21 s on one shared H100.", "rev-vdW-DF2 relaxation of a slab, 5 runs (76 to 94 atoms): 85 to 540 s each on 16 vCPUs (AMD EPYC, Intel Xeon).", "rev-vdW-DF2 single point on a slab, with a search for lower electronic states, 3 runs (76 to 94 atoms): 122 to 1,345 s each on 16 vCPUs (Intel Xeon).", "r²SCAN+rVV10 single point on a slab, with a search for lower electronic states, 2 runs (76 to 94 atoms): 436 to 477 s each on 16 vCPUs (AMD EPYC).", "optB88-vdW single point on a slab, with a search for lower electronic states, 2 runs (76 to 94 atoms): 112 to 224 s each on 16 vCPUs (AMD EPYC, Intel Xeon).", "RPBE single point on a slab, with a search for lower electronic states, 2 runs (76 to 94 atoms): 111 to 178 s each on 16 vCPUs (Intel Xeon).", "rev-vdW-DF2 force constants of an adsorbate by finite differences in the DFT code, 3 runs (94 atoms): 1,198 to 2,497 s each on 16 vCPUs (Intel Xeon)."]}